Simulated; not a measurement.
{"formula": "Pb2TmSbO6", "space_group": "R-3", "property": "infrared spectrum", "method": {"name": "r²SCAN, from the harmonic vibrations at Γ and the Born charges", "program": "our DFT code", "known_error": "In our tests of r²SCAN on 200 measured infrared and Raman lines of 41 crystals, half of the frequencies were within 1.6% and nine in ten within 7%, soft ones worst, but no intensity was compared with a measurement; none of those tests used our PAW files with 4f in the core."}, "notes": ["By symmetry, the optical modes are 4Ag + 4Eg, seen in Raman spectra alone; and 5Au + 5Eu, seen in infrared spectra alone.", "Only a few kinds of bond are examined in naming a mode's motion, so it may also stretch others.", "The lines are at their harmonic, transverse frequencies. Stability away from Γ wasn't calculated. Intensities are areas, averaged over directions and for a mole of the formula as it's written. A relative one has the largest as 100, and is null where symmetry forbids the line. Brackets give the direction of the field that is absorbed. Only the main shares of the kinetic energy are given.", "The values leave out spin–orbit coupling.", "The remaining notes are on the crystal's structure and ground state.", "Tm is calculated as trivalent, with its 4f electrons held in the core, so their moment and levels are left out. Its PAW file is pslibrary's, regenerated with an added f projector that was set by agreement with VASP.", "Tm's empty 4f level may really lie below the conduction band, and narrow the gap.", "The gap in r²SCAN is usually too narrow, unless a real 4f level lies inside it.", "With spin–orbit coupling a gap in r²SCAN is usually too narrow, so it needn't be nearer the real one than the gap without.", "The ground state's values with spin–orbit coupling are our DFT code's without it, plus the changes that VASP finds in r²SCAN, since our DFT code can't add it with our PAW files that hold 4f electrons in the core."], "caution": "The crystal's structure or ground state is in some doubt; see the notes after the results.", "structure": {"cell": {"a": 5.887, "c": 14.068}, "sites": [["Pb", "6c", 0, 0, 0.2615], ["Tm", "3a", 0, 0, 0], ["Sb", "3b", 0, 0, 0.5], ["O", "18f", 0.0266, 0.4532, 0.2504]], "relaxed_in": "r²SCAN", "starting_structure": "a calculated one from the Materials Project"}, "values": {"infrared_active_lines": 10, "strongest_line_cm-1": 307, "its_intensity_km_per_mol": 2113, "total_intensity_km_per_mol": 9386, "highest_polar_longitudinal_frequency_cm-1": 683, "lines": [{"frequency_cm-1": 51, "symmetry": "Au (∥ c)", "relative_intensity": 29, "raman_active": false, "kinetic_energy": "Pb 45%, O 31%, Tm 17%"}, {"frequency_cm-1": 53, "symmetry": "Eu (⊥ c)", "relative_intensity": 64, "raman_active": false, "kinetic_energy": "Pb 43%, O 31%, Sb 20%"}, {"frequency_cm-1": 54, "symmetry": "Ag", "relative_intensity": null, "raman_active": true, "kinetic_energy": "Pb 98%"}, {"frequency_cm-1": 54, "symmetry": "Eg", "relative_intensity": null, "raman_active": true, "kinetic_energy": "Pb 84%, O 16%"}, {"frequency_cm-1": 126, "symmetry": "Eg", "relative_intensity": null, "raman_active": true, "kinetic_energy": "O 85%, Pb 15%"}, {"frequency_cm-1": 165, "symmetry": "Au (∥ c)", "relative_intensity": 37, "raman_active": false, "kinetic_energy": "Tm 58%, O 36%"}, {"frequency_cm-1": 167, "symmetry": "Eu (⊥ c)", "relative_intensity": 59, "raman_active": false, "kinetic_energy": "Tm 67%, O 24%"}, {"frequency_cm-1": 220, "symmetry": "Ag", "relative_intensity": null, "raman_active": true, "kinetic_energy": "O 100%"}, {"frequency_cm-1": 244, "symmetry": "Eu (⊥ c)", "relative_intensity": 0, "raman_active": false, "kinetic_energy": "O 92%"}, {"frequency_cm-1": 287, "symmetry": "Au (∥ c)", "relative_intensity": 11, "raman_active": false, "kinetic_energy": "O 52%, Sb 43%"}, {"frequency_cm-1": 307, "symmetry": "Eu (⊥ c)", "relative_intensity": 100, "raman_active": false, "kinetic_energy": "Sb 49%, O 47%"}, {"frequency_cm-1": 309, "symmetry": "Au (∥ c)", "relative_intensity": 26, "raman_active": false, "kinetic_energy": "O 76%, Sb 24%"}, {"frequency_cm-1": 317, "symmetry": "Ag", "relative_intensity": null, "raman_active": true, "kinetic_energy": "O 98%"}, {"frequency_cm-1": 342, "symmetry": "Eg", "relative_intensity": null, "raman_active": true, "kinetic_energy": "O 99%"}, {"frequency_cm-1": 572, "symmetry": "Eg", "relative_intensity": null, "raman_active": true, "kinetic_energy": "O 100%", "motion": "stretches Sb–O"}, {"frequency_cm-1": 608, "symmetry": "Au (∥ c)", "relative_intensity": 39, "raman_active": false, "kinetic_energy": "O 94%", "motion": "stretches Sb–O"}, {"frequency_cm-1": 613, "symmetry": "Eu (⊥ c)", "relative_intensity": 77, "raman_active": false, "kinetic_energy": "O 94%", "motion": "stretches Sb–O"}, {"frequency_cm-1": 751, "symmetry": "Ag", "relative_intensity": null, "raman_active": true, "kinetic_energy": "O 100%", "motion": "stretches Sb–O"}]}, "ground_state": {"method": "r²SCAN", "program": "our DFT code", "energy_above_hull_meV_per_atom": 24, "magnetic_order_without_4f_moments": "none"}, "notes_on_the_results": {"notes": ["The Born charges, as means over directions and each element's atoms, are 3.57 for Pb, 4.23 for Tm, 4.87 for Sb and −2.71 for O.", "The remaining notes are on the crystal's structure and ground state.", "Another structure of this formula, one from the Materials Project in space group C2/c, lies 7 meV per atom below the crystal.", "The ground state's band edges weren't searched for again with spin–orbit coupling, so its gap with that may be too wide."]}, "run_times": {"this_property": ["Our DFT code, r²SCAN DFPT Γ-point phonons, permittivity and Born charges with their ground state (10 atoms, 4×4×4 k-mesh, 6×6×6 k-mesh for the field's response in a reduced basis, 8×8×8 k-mesh for the sum of the electric susceptibility): 3.0 min on 16 vCPUs (AMD EPYC)."]}}